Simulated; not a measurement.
{"formula": "LiMnP2O7", "space_group": "C2", "property": "band gap", "method": {"name": "HSE06, without phonons or spin–orbit coupling", "program": "dft", "known_error": "In our tests on 44 magnetic insulators of 3d metals, HSE06 missed the measured gap, mostly an edge of absorption, by 0.7 eV on average, and was usually too wide."}, "notes": ["Whether the gap is direct is judged in the zone of the magnetic cell, which is twice as large as the crystal's primitive cell and folds its bands.", "Excitations within a partly filled d shell can absorb light far below this gap.", "The remaining notes are on the crystal's structure and ground state.", "r²SCAN+U can choose the wrong magnetic order, or give one to a crystal that really has none."], "values": {"band_gap_eV": 2.96, "gap_type": "indirect", "least_direct_gap_eV": 3.18, "sizes_of_the_largest_moments_within_atomic_spheres_μB": {"Mn": 3.32}}, "structure": {"cell": {"a": 6.713, "b": 8.026, "c": 4.542, "beta": 107.37}, "sites": [["Li", "2a", 0, 0, 0], ["Mn", "2a", 0, 0.3771, 0], ["P", "4c", 0.1994, 0.7128, 0.4083], ["O", "2b", 0, 0.7751, 0.5], ["O", "4c", 0.1251, 0.1981, 0.284], ["O", "4c", 0.1623, 0.5395, 0.2693], ["O", "4c", 0.2315, 0.8438, 0.1901]], "relaxed_in": "r²SCAN+U (U = 1.7 eV on Mn)", "starting_structure": "a calculated one from the Materials Project"}, "ground_state": {"method": "r²SCAN+U", "program": "dft", "energy_above_hull_meV_per_atom": 0, "band_gap_eV": 1.35, "magnetic_order": "antiferromagnetic"}, "run_times": {"this_property": ["HSE06 single point with band energies (22 atoms, 36 k-points, bands at 5 k-points, spin-polarised): 33 s on 16 vCPUs (AMD EPYC)."]}}